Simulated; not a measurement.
{"subject": "Diffusion of one Pd adatom on Nb(100)", "series": ["Adatoms on Nb(100), in which the adatom changes", "Pd adatoms on metals' bcc (100) faces, in which the substrate's metal changes"], "substrate": "The cell has Nb₉₆ and one adatom, in 13.17 × 13.17 Å at 90°, and is 23.7 Å high. It was cut from the bcc crystal (a = 3.294 Å in r²SCAN+rVV10), and its lowest 32 atoms are held. The clean slab was relaxed in each semilocal method, also from one random shake, which found nothing lower by over 0.02 eV. No other reconstruction was tried, whatever the real face does.", "method": {"r²SCAN+rVV10": "Plane-wave PAW in the DFT code, with a cutoff of 450 eV (the middle of a smooth one), 3 × 3 k-points centred on Γ, Gaussian smearing of 0.15 eV extrapolated to zero, and a dipole correction. Sites and saddles were run without spin, unless a test of each found a lower magnetic state. Each site and saddle is converged to 0.03 eV/Å on DFT's own forces, and each saddle's DFT curvature along its path is negative or nearly zero, unless a doubt says otherwise. Forces had an SCF tolerance of 1e-6 eV an atom, which is looser than the default. Each energy had the default, and the program's search for lower electronic states.", "PBEsol": "Converged in the same way at its own lattice constant (-0.7%), with a cutoff of 420 eV. Its points began at r²SCAN+rVV10's, and it had no search of its own for other sites or paths.", "RPBE": "Converged in the same way at its own lattice constant (+1.1%), with a cutoff of 420 eV. Its points began at r²SCAN+rVV10's, and it had no search of its own for other sites or paths.", "search": "The learned potential PET-MAD-S v1.6.0 and then PET-OMAD-S v1.0.0, corrected to this case's 27 r²SCAN+rVV10 points, proposed the structures. From 5 unlike places it found 1 site and traced 2 paths between sites, and 2 exchanges with one surface atom, of which DFT followed the lowest if it came within about 0.6 eV of the hops. Every energy here is DFT's, but which sites a saddle joins, and the stability of each point in other directions, rest on that corrected potential.", "left_out": "The energies have no zero-point or thermal part, and no spin–orbit coupling. The cell is neutral, and the surface has no defects but those named."}, "known_errors": ["Against 87 measured barriers on flat faces, mostly of metals, r²SCAN+rVV10's median error is 26% (0.08 eV), more often too high than too low, which misses our mark of 20%. Between cases that share an adatom or a substrate and differ by over 0.1 eV, it has the right order in 169 of 186 pairs, with a mean error of 47% of the mean difference. The measurements have errors too, and those of different laboratories sometimes differ severalfold. On the 67 that all three have, the median errors are 25% in r²SCAN+rVV10, 26% in PBEsol and 19% in RPBE.", "Against 26 measured adsorption energies of metal atoms, nearly all on metals, r²SCAN+rVV10's median error is 26% (0.53 eV; always guessing the measured median gives 15%), and it binds too strongly in 21. That misses our mark of 10%.", "A harder search from other starts, begun on another potential, was made for 24 random cases of this sort. It changed none of 31 barriers by over 0.03 eV, and 2 more had a value in only one of the searches. Rearranged structures are only met by chance, and it met one over 0.1 eV below the usual search's lowest in 1 of those cases. In one its lowest site was 1.6 eV (20%) higher.", "In 15 random cases on flat metals, two more layers with a finer k-mesh and more vacuum changed barriers by a mean of 0.01 eV (2% of their mean size) and at most 0.03 eV, and adsorption energies by a mean of 0.04 eV (1% or less of their mean size) and at most 0.14 eV. In 1 case the larger cell gave no barrier. In one more the two cells' lowest sites were unlike structures, 2.8 eV apart.", "In 11 random cases on flat metals, a wider cell changed barriers by a mean of 0.01 eV (3% of their mean size) and at most 0.07 eV, and adsorption energies by a mean of 0.04 eV (1% of their mean size) and at most 0.11 eV. In one more the two cells' lowest sites were unlike structures, 1.1 eV apart."], "meanings": "An adsorption energy is from the clean slab and the free atom, and is negative where the atom binds. A barrier for hopping is the highest saddle on the lowest route that was found from the adatom's lowest site to a copy of it, less that site's energy. A structure counts as rearranged, and not as a site, if an atom of the slab has left its place, or if the adatom lies over 2 Å below where it would touch the slab from above (by covalent radii). In an exchange the adatom takes a surface atom's place, and that atom becomes the adatom. Its barrier also counts from the lowest site.", "energies_eV": {"barrier for hopping, in the easiest direction": {"r²SCAN+rVV10": 1.118, "PBEsol": 1.132, "RPBE": 0.929}, "barrier for exchange with a surface atom": {"r²SCAN+rVV10": 1.359, "PBEsol": 1.244, "RPBE": 1.362}, "adsorption energy": {"r²SCAN+rVV10": -5.417, "PBEsol": -5.451, "RPBE": -4.319}, "energy after an exchange, from the adatom's lowest site": {"r²SCAN+rVV10": 1.008}}, "agreement_between_methods": ["The barrier for hopping spans 0.203 eV among these 3 methods, or 19% of their mean size.", "The adsorption energy spans 1.132 eV among these 3 methods, or 22% of their mean size.", "Of the easiest hop and exchange, the easiest hop is lower in r²SCAN+rVV10, PBEsol and RPBE.", "They agree on the sign of each energy that more than one of them gives."], "rates_per_second": {"about": "At 25, 100, 250 and 400 °C, for crossing one copy of that saddle from the site that its barrier counts from, by transition-state theory with no tunnelling or recrossing. Every method takes r²SCAN+rVV10's prefactors, which treat the adatom alone, on a held slab, as a quantum harmonic oscillator. The prefactors haven't been checked against measurements, and an error of 0.1 eV in a barrier changes a rate 49-fold at 25 °C and 5.6-fold at 400 °C.", "hopping, in the easiest direction": {"prefactor": "2.5e12, 2.4e12, 2.4e12, 2.4e12 (from vibrations of 2.7, 2.7 and 4.1 THz at the site, and 2.5 and 4.8 THz across the saddle)", "r²SCAN+rVV10": "3.1e-7, 1.9e-3, 4.2e1, 1.0e4", "PBEsol": "1.8e-7, 1.3e-3, 3.0e1, 8.2e3", "RPBE": "4.9e-4, 6.9e-1, 2.7e3, 2.7e5", "fastest_over_slowest": "2.7e3, 5.5e2, 90, 33"}, "exchange with a surface atom": {"prefactor": "2.5e12, 2.4e12, 2.4e12, 2.4e12 (assumed to be that for hopping in the easiest direction, so these rates may be tenfold off or more)", "r²SCAN+rVV10": "2.6e-11, 1.1e-6, 2.0e-1, 1.6e2", "PBEsol": "2.3e-9, 3.9e-5, 2.5e0, 1.2e3", "RPBE": "2.3e-11, 9.9e-7, 1.9e-1, 1.6e2", "fastest_over_slowest": "99, 39, 14, 7.6"}}, "routes_in_r²SCAN+rVV10": {"barrier for hopping, in the easiest direction": "Routes of this height span the whole plane. On the corrected potential one of them has 1 move, of 3.3 Å, and advances by (-3.3, 0.0) Å.", "barrier for exchange with a surface atom": "On the corrected potential the Nb atom that is pushed out ends 4.5 Å from where the adatom was."}, "sites_and_saddles_in_r²SCAN+rVV10": {"lowest site": {"place": "a fourfold hollow", "nearest_neighbours_A": "1 Nb at 2.72, 3 Nb at 2.73, 1 Nb at 3.07", "height_over_the_clean_slab's_outermost_atom_A": 1.57, "most_displaced_atom_of_the_slab": "Nb, by 0.08 Å", "adatom's_Bader_charge_e": -0.98, "adatom's_Hirshfeld_moment_muB": 0.0, "change_in_the_work_function_eV": 0.13, "atoms_around_the_adatom_A": "Pd 0.00 0.00 0.00; Nb 1.60 1.60 -1.51; Nb -1.60 1.60 -1.51; Nb 1.60 -1.60 -1.51; Nb -1.61 -1.60 -1.51; Nb 0.00 0.00 -3.07"}, "saddle of the hop": {"energy_over_the_lowest_site_eV": 1.118, "place": "a bridge", "nearest_neighbours_A": "2 Nb at 2.53", "height_over_the_clean_slab's_outermost_atom_A": 2.09, "most_displaced_atom_of_the_slab": "Nb, by 0.16 Å", "adatom's_Bader_charge_e": -0.81, "adatom's_Hirshfeld_moment_muB": 0.0, "change_in_the_work_function_eV": 0.17, "adatom's_rough_share_of_the_motion_along_the_path": 0.94, "atoms_around_the_adatom_A": "Pd 0.00 0.00 0.00; Nb 0.00 1.57 -1.98; Nb 0.00 -1.57 -1.98; Nb 1.64 0.00 -3.61; Nb -1.64 0.00 -3.61; Nb 3.15 -1.58 -2.04; Nb -3.16 1.58 -2.04; Nb 3.16 1.58 -2.04; Nb -3.16 -1.58 -2.04"}, "saddle of the exchange": {"energy_over_the_lowest_site_eV": 1.359, "nearest_neighbours_A": "2 Nb at 2.62, 2 Nb at 2.81, 2 Nb at 2.98", "height_over_the_clean_slab's_outermost_atom_A": 0.51, "most_displaced_atom_of_the_slab": "Nb, by 2.09 Å, with its neighbours 1 Nb at 2.60, 1 Nb at 2.61, 1 Pd at 2.62, 1 Nb at 2.68, 1 Nb at 2.85 Å", "adatom's_Bader_charge_e": -1.06, "adatom's_Hirshfeld_moment_muB": 0.0, "change_in_the_work_function_eV": 0.09, "adatom's_rough_share_of_the_motion_along_the_path": 0.59, "atoms_around_the_adatom_A": "Pd 0.00 0.00 0.00; Nb 1.16 1.15 -2.05; Nb -1.80 -1.83 0.52; Nb -0.48 2.73 -0.45; Nb 2.73 -0.49 -0.45; Nb -2.11 0.99 -1.85; Nb 1.00 -2.12 -1.85; Nb -0.53 -0.54 -3.65; Nb -2.22 -2.23 -2.10; Nb 2.70 2.69 -0.54; Nb -3.96 -0.66 -0.36; Nb -0.65 -3.99 -0.36"}, "end of the exchange": {"energy_over_the_lowest_site_eV": 1.008, "nearest_neighbours_A": "1 Nb at 2.60, 2 Nb at 2.73, 1 Nb at 2.80, 1 Nb at 2.81", "height_over_the_clean_slab's_outermost_atom_A": 0.02, "most_displaced_atom_of_the_slab": "Nb, by 2.64 Å, with its neighbours 2 Nb at 2.56, 1 Pd at 2.60, 1 Nb at 2.73, 1 Nb at 2.99 Å", "place": "in the place of the atom that it pushed out", "adatom's_Bader_charge_e": -1.11, "adatom's_Hirshfeld_moment_muB": 0.0, "change_in_the_work_function_eV": -0.02, "atoms_around_the_adatom_A": "Pd 0.00 0.00 0.00; Nb -1.53 -1.53 1.44; Nb -1.61 1.65 -1.45; Nb 1.65 -1.61 -1.45; Nb -1.65 -1.65 -1.54; Nb 1.68 1.68 -1.49; Nb 0.03 0.03 -3.15; Nb 0.03 3.24 0.00; Nb 3.24 0.03 0.00; Nb -0.13 -3.26 0.16; Nb -3.26 -0.13 0.16"}}, "clean_surface": {"work_function_eV": {"r²SCAN+rVV10": 3.64, "PBEsol": 3.66, "RPBE": 3.39}, "top_layer's_d_band_centre_from_the_Fermi_level_eV": {"r²SCAN+rVV10": {"Nb": 0.66}}}, "free_atom": {"moment_muB": {"r²SCAN+rVV10": 0.0, "PBEsol": 0.0, "RPBE": 0.0}}, "run_times": ["r²SCAN+rVV10 relaxation of a bulk metal in the DFT code (1 atoms): 10 s on 8 vCPUs (AMD EPYC).", "r²SCAN+rVV10 relaxation of a clean slab (96 atoms): 1,505 s on 16 vCPUs (AMD EPYC).", "search for sites and paths on the learned potential PET-MAD-S v1.6.0 (97 atoms): 303 s on 8 vCPUs (AMD EPYC).", "r²SCAN+rVV10 single points that steer the search in the DFT code, 7 runs (97 atoms): 14 to 40 s each on one H100.", "search for sites and paths on the learned potential PET-OMAD-S v1.0.0, corrected to the DFT points so far, 3 runs (97 atoms): 154 to 401 s each on 8 vCPUs (AMD EPYC, Intel Xeon).", "r²SCAN+rVV10 points that settle a minimum, and its search for lower states, in the DFT code, 2 runs (97 atoms): 79 to 107 s each on one H100.", "r²SCAN+rVV10 points that settle a saddle, and its search for lower states, in the DFT code, 2 runs (97 atoms): 90 to 176 s each on one H100.", "r²SCAN+rVV10 single point of a clean slab, with the search for lower states, in the DFT code (96 atoms): 2,869 s on 16 vCPUs (Intel Xeon).", "r²SCAN+rVV10 states of a free atom in the DFT code (1 atoms): 108 s on 8 vCPUs (AMD EPYC).", "r²SCAN+rVV10 single points for the adatom's vibrations in the DFT code, 2 runs (97 atoms): 25 to 43 s each on one H100.", "PBEsol relaxation of a bulk metal in the DFT code (1 atoms): 8 s on 8 vCPUs (AMD EPYC).", "PBEsol relaxation of a clean slab, 2 runs (96 atoms): 76 to 498 s each on 16 vCPUs (Intel Xeon).", "PBEsol single point of a clean slab, with the search for lower states, in the DFT code (96 atoms): 527 s on 16 vCPUs (Intel Xeon).", "PBEsol states of a free atom in the DFT code (1 atoms): 14 s on 8 vCPUs (AMD EPYC).", "PBEsol points that settle a minimum, and its search for lower states, in the DFT code (97 atoms): 38 s on one H100.", "PBEsol points that settle a saddle, and its search for lower states, in the DFT code, 2 runs (97 atoms): 38 to 72 s each on one H100.", "RPBE relaxation of a bulk metal in the DFT code (1 atoms): 8 s on 8 vCPUs (AMD EPYC).", "RPBE relaxation of a clean slab, 2 runs (96 atoms): 34 to 669 s each on 16 vCPUs (AMD EPYC).", "RPBE single point of a clean slab, with the search for lower states, in the DFT code (96 atoms): 440 s on 16 vCPUs (AMD EPYC).", "RPBE states of a free atom in the DFT code (1 atoms): 18 s on 8 vCPUs (AMD EPYC).", "RPBE points that settle a minimum, and its search for lower states, in the DFT code (97 atoms): 31 s on one H100.", "RPBE points that settle a saddle, and its search for lower states, in the DFT code, 2 runs (97 atoms): 47 to 51 s each on one H100."]}